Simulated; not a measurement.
{"material": "amorphous SiO₂/largely crystalline HfO₂ with an oxide layer of 75% Y and 25% W", "family": "dipole layers between amorphous silica and largely crystalline hafnia", "design": {"dopant": "Y", "codopant": "W", "share": 25}, "added_cations_1e14_per_cm2": {"W": 1.81, "Y": 5.44}, "method": "Learned potentials made this structure. NEP89 quenched the two films, and PET-MAD relaxed them, and then, with every mass set to 25 u, melted the middle of the stack at 5000 K, held it at 3200 K for 4.5 ps, cooled it to 1400 K in 9 ps and then to 100 K, and relaxed it. r²SCAN at 500 eV (PAW, Γ point, dipole correction) then relaxed it for up to 12 steps, towards 0.12 eV/Å. Atoms tagged 0 stayed where the potentials put them, and those tagged 2 moved as one body. The undoped stacks' and crystalline oxides' values were calculated beforehand in the DFT code, with the same PAW files. A threshold shift is the vacuum step of a blank, which is the same stack with a layer of HfO₂, less this stack's.", "check_against_measurements": "This method missed its check: for six elements, differences between mean shifts were 0.32 V off, where 0.25 was allowed and predicting no change gives 0.44. That supports a large change's direction, and not its size. The other quantities are unchecked. No measured shift was compared for W. Measured with Y alone, in other stacks: −0.14 V for 0.1 nm of its oxide, and −0.22 V for 0.7 nm (Zheng et al., IEEE Transactions on Electron Devices, 2022).", "limits": "There is no silicon channel, gate metal or fixed charge, and the layer was put at the interface by hand. The potentials have no explicit long-range electrostatics. PET-MAD's energies favour large dipoles more than r²SCAN's do, so it probably exaggerates differences between layers. The slab's free faces can set its gap. The melt's height is fixed by an assumed volume for each oxide, which the added thickness mostly repeats.", "note": "This is one small glass. Its step scatters from glass to glass by 0.6 to 1.2 V, depending on the layer, so only the mean of many is a prediction. A state's shares are as the DFT code divides it among the atoms, and another division would give other shares.", "zero_of_the_shifts": "The blank only adds HfO₂ to HfO₂, which should shift nothing, yet its vacuum step lies 0.26 ± 0.05 V from that of the stack with no layer, for an unknown cause. So the zero of these shifts is unsure by about that much, and those from the blank were mostly more negative than the measured ones.", "threshold_shift_of_all_cells_V": {"mean": -0.401, "standard_error": 0.072, "cells": 128, "mean_from_the_stack_with_no_layer": -0.137}, "r2SCAN": {"vacuum_step_hafnia_less_silica_eV": -0.883, "slab_gap_eV": 3.263, "highest_filled_state_shares": {"Si": 0.0, "O": 0.94, "Hf": 0.06, "Y": 0.0, "W": 0.0}, "lowest_empty_state_shares": {"Si": 0.0, "O": 0.39, "Hf": 0.04, "Y": 0.02, "W": 0.55}, "threshold_shift_V": -1.139, "largest_force_left_eV_per_angstrom": 0.347, "dopants": {"W": {"effective_coordination_number": 4.12, "oxygen_bond_angstrom": 1.814, "share_of_its_oxygens_on_Si": 0.22, "share_of_its_oxygens_on_Hf": 0.22}, "Y": {"effective_coordination_number": 5.65, "oxygen_bond_angstrom": 2.265, "share_of_its_oxygens_on_Si": 0.33, "share_of_its_oxygens_on_Hf": 0.52}}, "Si_O_Si_bridges": 44, "oxygens_on_one_Si": 8, "O_O_bonds": 0}, "structure_from_the_learned_potentials": {"cell_angstrom": [10.5, 10.5, 30.0], "elements": "Si O Si O Si O Si Si O O O Si O Si O O O Si O O O O Si O Si O O O O Si O O O O O O Si Si Si Si Si O O O O O Si O O O O O O O O O Si O O O Si Si O O O Si O Si O O Si Si O O Hf Hf O O Hf O Hf O O O O Hf Hf O Hf O Hf O O Hf O O O O O Hf O Hf O O O O Hf O O O O Hf O O Hf O O Hf Hf O O Hf O Hf Hf O Hf O O O Hf O O O Hf O O O O O O Hf Hf O Y O O W O Y O O O O Y Y O O O O O Y O O W Y O", "tags": "01010000111111011111110110011001001011101000011110000010000101001101001012122112212112211222111221112121111122121111221112221212122122122212122211111111111111111111111", "positions_angstrom": [[3.743, 9.258, 7.46], [4.685, 4.774, 13.381], [0.996, 9.025, 6.618], [3.246, 3.088, 10.968], [5.669, 6.847, 7.626], [3.729, 0.395, 7.673], [1.188, 6.043, 6.299], [9.689, 3.949, 6.068], [8.436, 9.308, 12.683], [0.91, 7.975, 13.108], [7.05, 2.301, 14.44], [8.737, 1.464, 9.494], [1.387, 7.103, 10.146], [2.222, 2.612, 12.159], [6.398, 7.084, 9.051], [6.444, 7.818, 13.547], [2.993, 1.409, 12.926], [8.344, 3.006, 13.755], [1.912, 3.628, 13.393], [9.297, 0.555, 10.717], [0.809, 5.86, 14.689], [0.778, 2.172, 11.55], [3.985, 4.706, 6.42], [9.065, 1.669, 13.055], [3.921, 0.251, 12.286], [5.349, 4.508, 5.495], [6.988, 3.467, 7.328], [8.513, 2.908, 10.208], [3.049, 9.379, 12.614], [10.188, 5.199, 8.733], [9.614, 4.097, 7.695], [0.507, 10.498, 12.865], [8.946, 6.193, 9.018], [3.477, 3.138, 6.659], [0.51, 4.683, 10.043], [4.702, 2.614, 8.74], [1.121, 5.803, 11.076], [7.883, 7.808, 12.827], [4.556, 2.306, 10.347], [4.295, 1.884, 7.356], [7.304, 3.622, 11.037], [2.595, 9.152, 6.311], [4.532, 5.652, 7.671], [8.241, 4.316, 5.362], [0.747, 9.041, 8.229], [7.87, 3.942, 12.527], [10.499, 6.67, 13.549], [7.867, 7.171, 11.306], [8.951, 7.031, 13.843], [8.18, 1.117, 6.324], [0.695, 7.567, 5.952], [9.844, 1.242, 8.333], [0.072, 10.287, 6.13], [0.232, 5.026, 5.481], [1.39, 9.506, 10.722], [2.716, 5.594, 5.895], [6.854, 4.629, 6.177], [5.634, 1.477, 6.544], [7.288, 1.22, 8.735], [5.956, 2.705, 11.083], [9.772, 1.103, 6.682], [10.168, 1.066, 11.994], [5.046, 8.304, 7.123], [3.22, 8.6, 8.853], [6.936, 4.965, 10.279], [7.583, 6.403, 9.933], [6.85, 6.189, 6.687], [1.692, 8.53, 9.464], [0.929, 5.877, 7.91], [10.278, 2.436, 5.884], [1.418, 9.272, 12.34], [7.044, 1.832, 7.239], [1.596, 1.496, 20.226], [2.992, 3.08, 22.625], [7.87, 10.037, 20.527], [1.743, 6.572, 24.211], [5.846, 4.827, 24.635], [6.635, 6.25, 18.64], [2.716, 10.056, 20.428], [0.596, 4.823, 24.638], [1.743, 3.074, 24.211], [6.842, 4.858, 20.754], [8.241, 3.074, 22.626], [1.535, 1.778, 16.903], [1.535, 8.328, 20.885], [9.655, 8.322, 23.107], [6.993, 3.075, 24.212], [1.299, 9.854, 18.836], [8.145, 3.057, 20.477], [0.598, 8.323, 24.632], [4.405, 8.326, 23.107], [5.52, 10.076, 22.822], [4.12, 4.927, 21.033], [5.309, 4.728, 19.431], [6.577, 10.283, 18.756], [0.598, 1.325, 24.634], [8.24, 6.578, 22.625], [1.628, 4.713, 20.345], [8.616, 1.125, 16.971], [3.331, 0.823, 16.952], [3.039, 4.828, 24.584], [7.925, 6.631, 20.575], [0.269, 6.571, 22.822], [4.103, 1.275, 20.991], [3.996, 8.35, 20.837], [3.904, 6.032, 18.698], [7.703, 9.901, 17.212], [9.142, 9.723, 18.834], [0.271, 3.075, 22.821], [2.989, 10.074, 22.624], [6.663, 3.149, 18.831], [9.656, 4.823, 23.108], [1.442, 6.87, 18.793], [9.341, 6.639, 19.064], [0.061, 5.004, 19.129], [3.37, 9.841, 15.806], [8.29, 1.328, 24.583], [1.742, 10.073, 24.209], [5.374, 1.41, 19.265], [9.325, 1.297, 20.817], [3.805, 0.1, 18.76], [9.656, 1.325, 23.108], [5.847, 1.325, 24.637], [6.991, 6.575, 24.21], [2.723, 3.031, 20.61], [3.04, 8.325, 24.582], [2.863, 6.707, 20.434], [3.04, 1.326, 24.577], [9.375, 8.357, 21.039], [8.287, 4.826, 24.58], [4.405, 4.826, 23.108], [9.391, 4.795, 20.976], [8.291, 8.325, 24.584], [8.24, 10.076, 22.626], [0.142, 8.324, 19.448], [5.519, 3.075, 22.823], [2.99, 6.575, 22.625], [5.848, 8.328, 24.634], [9.496, 3.264, 18.876], [0.267, 10.074, 22.822], [8.068, 7.837, 16.758], [4.408, 1.325, 23.106], [6.994, 10.075, 24.212], [5.519, 6.577, 22.82], [7.249, 0.172, 13.702], [3.301, 6.906, 14.568], [2.478, 5.663, 11.984], [6.778, 6.606, 16.882], [4.28, 0.728, 10.761], [10.497, 1.19, 18.616], [5.183, 1.696, 17.081], [10.415, 5.852, 12.142], [6.598, 9.887, 15.6], [5.213, 7.259, 16.41], [4.715, 8.67, 14.548], [2.564, 6.207, 16.874], [9.252, 3.548, 14.947], [2.976, 4.509, 15.532], [6.819, 1.37, 20.713], [5.223, 10.447, 13.134], [0.932, 4.753, 17.346], [0.874, 3.578, 15.538], [4.064, 3.11, 19.12], [6.901, 8.288, 20.604], [3.114, 5.269, 13.775], [7.158, 2.741, 16.583], [7.01, 4.996, 16.195]]}, "structure_after_r2SCAN": {"cell_angstrom": [10.5, 10.5, 30.0], "elements": "Si O Si O Si O Si Si O O O Si O Si O O O Si O O O O Si O Si O O O O Si O O O O O O Si Si Si Si Si O O O O O Si O O O O O O O O O Si O O O Si Si O O O Si O Si O O Si Si O O Hf Hf O O Hf O Hf O O O O Hf Hf O Hf O Hf O O Hf O O O O O Hf O Hf O O O O Hf O O O O Hf O O Hf O O Hf Hf O O Hf O Hf Hf O Hf O O O Hf O O O Hf O O O O O O Hf Hf O Y O O W O Y O O O O Y Y O O O O O Y O O W Y O", "tags": "01010000111111011111110110011001001011101000011110000010000101001101001012122112212112211222111221112121111122121111221112221212122122122212122211111111111111111111111", "positions_angstrom": [[3.743, 9.258, 7.46], [4.921, 4.743, 13.1], [0.996, 9.025, 6.618], [3.36, 3.104, 10.926], [5.669, 6.847, 7.626], [3.729, 0.395, 7.673], [1.188, 6.043, 6.299], [9.689, 3.949, 6.068], [8.205, 9.157, 12.795], [0.886, 8.032, 13.024], [7.108, 2.491, 14.18], [8.737, 1.451, 9.478], [1.355, 7.128, 10.14], [2.328, 2.596, 12.074], [6.398, 7.084, 9.051], [6.59, 7.386, 13.992], [3.119, 1.385, 12.825], [8.45, 3.182, 13.592], [2.035, 3.648, 13.255], [9.278, 0.549, 10.726], [0.958, 6.038, 14.725], [0.913, 2.128, 11.419], [3.985, 4.706, 6.42], [9.177, 1.818, 12.936], [3.957, 0.199, 12.1], [5.349, 4.508, 5.495], [6.988, 3.467, 7.328], [8.569, 2.915, 10.142], [3.048, 9.38, 12.469], [10.188, 5.199, 8.733], [9.614, 4.097, 7.695], [0.502, 10.532, 12.833], [8.946, 6.193, 9.018], [3.477, 3.138, 6.659], [0.523, 4.67, 10.02], [4.702, 2.614, 8.74], [1.21, 5.773, 11.015], [7.859, 7.607, 12.974], [4.628, 2.289, 10.313], [4.295, 1.884, 7.356], [7.337, 3.629, 10.936], [2.595, 9.152, 6.311], [4.532, 5.652, 7.671], [8.241, 4.316, 5.362], [0.747, 9.041, 8.229], [7.978, 4.089, 12.344], [10.62, 6.677, 13.524], [7.731, 7.012, 11.415], [9.067, 6.905, 13.823], [8.18, 1.117, 6.324], [0.695, 7.567, 5.952], [9.844, 1.242, 8.333], [0.072, 10.287, 6.13], [0.232, 5.026, 5.481], [1.346, 9.556, 10.666], [2.716, 5.594, 5.895], [6.854, 4.629, 6.177], [5.634, 1.477, 6.544], [7.288, 1.22, 8.735], [6.054, 2.612, 11.056], [9.772, 1.103, 6.682], [10.242, 1.126, 11.918], [5.046, 8.304, 7.123], [3.22, 8.6, 8.853], [6.892, 4.902, 10.108], [7.558, 6.369, 9.94], [6.85, 6.189, 6.687], [1.69, 8.54, 9.452], [0.929, 5.877, 7.91], [10.278, 2.436, 5.884], [1.411, 9.316, 12.276], [7.044, 1.832, 7.239], [1.495, 1.809, 19.77], [2.847, 3.353, 22.207], [7.766, 10.29, 20.118], [1.598, 6.844, 23.794], [5.702, 5.099, 24.218], [6.614, 6.38, 18.017], [2.605, 10.304, 20.039], [0.452, 5.095, 24.22], [1.599, 3.347, 23.794], [6.74, 5.148, 20.326], [8.097, 3.346, 22.208], [1.516, 1.872, 16.507], [1.411, 8.57, 20.492], [9.51, 8.595, 22.69], [6.848, 3.347, 23.794], [1.224, 10.097, 18.443], [8.04, 3.308, 20.064], [0.454, 8.595, 24.214], [4.261, 8.599, 22.689], [5.376, 10.348, 22.404], [4.033, 5.192, 20.614], [5.241, 5.015, 18.994], [6.534, 10.604, 18.344], [0.454, 1.597, 24.217], [8.095, 6.85, 22.207], [1.519, 5.024, 20.028], [8.578, 1.27, 16.516], [3.292, 0.916, 16.581], [2.895, 5.1, 24.166], [7.828, 6.894, 20.123], [0.124, 6.843, 22.404], [3.968, 1.553, 20.586], [3.877, 8.632, 20.441], [3.841, 6.336, 18.351], [7.658, 10.067, 16.855], [9.076, 9.965, 18.442], [0.126, 3.347, 22.404], [2.845, 10.346, 22.206], [6.569, 3.364, 18.471], [9.511, 5.095, 22.691], [1.36, 7.118, 18.363], [9.286, 6.874, 18.662], [-0.016, 5.231, 18.76], [3.322, 9.841, 15.52], [8.146, 1.6, 24.165], [1.597, 10.345, 23.791], [5.263, 1.664, 18.912], [9.214, 1.557, 20.38], [3.75, 0.294, 18.4], [9.511, 1.598, 22.69], [5.703, 1.597, 24.219], [6.847, 6.848, 23.793], [2.629, 3.326, 20.182], [2.896, 8.597, 24.164], [2.764, 6.961, 20.035], [2.895, 1.599, 24.159], [9.25, 8.625, 20.62], [8.142, 5.098, 24.162], [4.261, 5.098, 22.69], [9.283, 5.031, 20.557], [8.146, 8.598, 24.166], [8.095, 10.349, 22.208], [0.054, 8.562, 19.044], [5.375, 3.348, 22.405], [2.846, 6.848, 22.207], [5.704, 8.6, 24.217], [9.373, 3.515, 18.433], [0.122, 10.346, 22.404], [8.01, 8.04, 16.394], [4.263, 1.597, 22.688], [6.849, 10.348, 23.795], [5.375, 6.849, 22.403], [7.262, 0.383, 13.453], [3.458, 6.958, 14.064], [2.642, 5.587, 11.739], [6.718, 6.774, 16.221], [4.269, 0.706, 10.588], [10.405, 1.417, 18.217], [5.078, 1.879, 16.694], [10.61, 5.77, 12.185], [6.488, 10.06, 15.257], [5.017, 7.324, 16.129], [4.744, 8.757, 14.363], [2.554, 6.417, 16.53], [9.373, 3.75, 14.739], [3.165, 4.625, 15.281], [6.697, 1.616, 20.358], [5.328, 10.301, 12.788], [1.111, 4.8, 17.169], [0.978, 3.704, 15.356], [3.994, 3.386, 18.709], [6.792, 8.537, 20.094], [3.356, 5.248, 13.52], [7.095, 2.922, 16.323], [6.983, 5.091, 15.722]]}, "run_times": ["melt and quench of 2 cells with the learned potential PET-MAD, 64 runs (167 atoms): 2,083 to 6,681 s each on 4 vCPUs (AMD EPYC, Intel Xeon).", "r²SCAN relaxation, 128 runs (167 atoms): 107 to 625 s each on 16 vCPUs (AMD EPYC, Intel Xeon).", "HSE06 single point, 4 runs (167 atoms): 434 to 575 s each on 16 vCPUs (AMD EPYC)."]}